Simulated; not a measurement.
{"formula": "MnSbSe2", "space_group": "P2_1/m", "property": "altermagnetism and spin splitting", "method": {"name": "r²SCAN+rVV10", "program": "our DFT code", "known_error": "Its classing of a given order agreed with a second analysis for all 137 antiferromagnets in our tests, so it is as sure as the calculated order and structure."}, "notes": ["In the calculated order, spins are opposed in all of the Mn–Mn pairs at 3.31 Å and in none at 3.89 Å. The real crystal's pattern can be another.", "The values leave out spin–orbit coupling.", "The remaining notes are on the crystal's structure and ground state.", "Without a U, r²SCAN+rVV10 can turn an insulating sulfide or selenide with moments into a metal, as r²SCAN did GaV₄S₈ in our tests, though most such metals had no gap in HSE06 either.", "r²SCAN+rVV10 can give a metal moments that are too large, or that the real one lacks, and can choose the wrong order."], "caution": "The crystal's structure or ground state is in some doubt; see the notes after the results.", "values": {"is_altermagnet": false, "largest_spin_moment_within_a_sphere_μB": 3.79}, "structure": {"cell": {"a": 6.181, "b": 3.885, "c": 8.464, "beta": 102.28}, "sites": [["Mn", "2e", 0.2146, 0.25, 0.4925], ["Sb", "2e", 0.3461, 0.25, 0.0359], ["Se", "2e", 0.5404, 0.25, 0.3466], ["Se", "2e", 0.9648, 0.25, 0.6849]], "relaxed_in": "r²SCAN+rVV10", "starting_structure": "a calculated one from the Alexandria database"}, "ground_state": {"method": "r²SCAN+rVV10", "program": "our DFT code", "energy_above_hull_meV_per_atom": 87, "magnetic_order": "antiferromagnetic"}, "repeats": [{"of": "an analysis of altermagnetism", "report": ["VASP calculated it again in r²SCAN+rVV10, from its magnetic order and with no atom moved. The largest moment in an atom's sphere is 3.79 μB, where it was 3.79.", "Spin symmetry: it isn't an altermagnet, since a translation takes one spin's atoms to the other's, which makes the two spins' bands the same at every k-point. None of the orders that the ground state searched is one.", "VASP made no search of its own for magnetic orders."], "run_times": {"this_calculation": ["VASP, r²SCAN+rVV10 single point (16 atoms, 16 k-points, spin-polarised, light settings): 24 min on 4 vCPUs (AMD EPYC).", "VASP, r²SCAN+rVV10 single point (16 atoms, 120 k-points, spin-polarised): 26 min on 16 vCPUs (Intel Xeon).", "Together these used 8.5 vCPU-hours."]}}], "notes_on_the_results": {"notes": ["It isn't an altermagnet, since a translation takes one spin's atoms to the other's, which makes the two spins' bands the same at every k-point. None of the orders that were searched is one.", "The remaining notes are on the crystal's structure and ground state.", "Against the structure on which the magnetic orders were first compared, the lowest one's relaxation strains the crystal by up to 1.4% and shifts atoms by up to 0.07 Å."]}}